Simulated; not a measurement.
{"molecule": "LuH2", "what": "How lutetium dihydride ionises, takes up an electron and breaks into ions, in the gas", "formula": "H2Lu", "about": "Each species is calculated as one molecule in vacuum, in its lowest form found. Molecules are chosen to fill series, and some have never been made.", "series": ["The ions of MH2, in the gas", "The ions of LuX2, in the gas", "The ions of LuHₙ, in the gas", "Ions by the loss of H from MH2, in the gas", "Ions by the loss of X from LuX2, in the gas", "Ions by the loss of H from LuHₙ, in the gas"], "method": {"program": "PySCF 2.15.1, with density fitting. Our own code converges most of its orbitals, by direct minimisation, moves the atoms, and does some of its sums in a faster order.", "structures": "Relaxed in ωB97X-D3(BJ) and def2-TZVP (def2-SVP on C and H past 12 atoms), with core potentials beyond Kr, and with diffuse s and p functions for an anion. Differences of its forces gave the harmonic vibrations. Hirshfeld's charges and spins rest on spherical, spin-restricted Hartree–Fock atoms in their ground configurations, with fractional fillings.", "search": "A neutral's shapes, conformers and spins were searched with the learned potential OrbMol-v2, and then with DFT. Each ion was relaxed in its likely spins, first in def2-SVP, from the neutral's structure, from forms that the potential proposed and, with up to 8 atoms, from stretched and bent ones. It's the lowest form that any start reached, even if its bonds changed. Other isomers weren't searched for, and may lie lower.", "energies": "Differences of single points on those structures, with all electrons and scalar relativity (X2C), in x2c-TZVPPall with diffuse s, p and d functions (on H, x2c-TZVPall with a diffuse s). Each electronic state is the lowest found in ωB97X-D3(BJ), and the other methods start from it. Open shells are unrestricted, and so is a singlet where that was found to lower it. The main method is ωB97M-V, whose VV10 term is added after convergence, and B2GP-PLYP is a double hybrid. Each species has the spin that is lowest in ωB97M-V, unless all three other functionals put another lower. PBE0, and r²SCAN more so, tend to spread a hole or an extra electron too widely, which makes such ions too stable. An anion counts only if it holds its electron, in ωB97M-V and at its own structure, since the energy of one that doesn't depends on the basis.", "CCSD(T)": "On BHandHLYP's determinant of the same state, in x2c-QZVPPall with diffuse s to f functions (on H, x2c-TZVPPall with diffuse s and p). The empty orbitals are cut to the natural ones with fillings over about 10⁻⁴, and MP2 adds the rest. The valence is correlated, with the outer core of groups 1 to 12 and the filled d shell of groups 13 and 14. It isn't extrapolated to a complete basis.", "shared_terms": "Every method's value includes the same spin–orbit shift, from two-component X2C with Boettger's screening, in a split-valence basis, with 30% exact and 70% non-collinear Slater exchange, whose spin part is scaled where a transition metal's spin would otherwise change. In tests that scaling itself lowered a state by up to 0.14 eV (2% of an ionisation energy), and which states had it isn't recorded. The shift can also miss much of a degenerate level's lowering, which matters most in small radicals of heavy metals. Adiabatic values and thresholds are for 0 K, with the same unscaled zero-point energies. Vertical ones have none. An affinity is positive where the anion lies below the neutral.", "neutrals_whose_search_was_refined_in_PBE0-D3(BJ)_in_dft": ["LuH2"]}, "checks_against_measurements": ["On 24 measured vertical ionisation energies of transition metals' compounds (d⁰ and d¹⁰ halides and oxides, metallocenes and two carbonyls), ωB97M-V is off by a mean of 0.22 eV (2.3%), which passes the limit of 5% that was set beforehand, as do its trends. It had no case like this one, so this counts as unchecked.", "On 23 measured adiabatic ionisation energies of transition metals' compounds (small oxides, carbonyls, Cp compounds and three monofluorides), ωB97M-V is off by a mean of 0.22 eV (2.9%), which passes the limit of 5% that was set beforehand, as do its trends. It had no case like this one, so this counts as unchecked.", "On 36 measured adiabatic electron affinities of transition metals' compounds (mostly oxides and carbonyls, with only two halides), ωB97M-V is off by a mean of 0.20 eV (9.8%), which passes the limit of 12% that was set beforehand, as do its trends. It had no case like this one, so this counts as unchecked.", "On 14 measured vertical detachment energies (two thirds of them of metal halides' closed-shell anions), ωB97M-V is off by a mean of 0.13 eV (2.7%), but that is too few to judge. It gave no value for 1 more. Its mean signed error is -2.0%, and its largest is 0.22 eV. Its differences between related molecules are 17% off, and 5 of the 5 that are clearly not zero have the right sign. The other methods' mean errors are PBE0-D3(BJ) 11.1% on 14, r²SCAN-D4 15.0% on 14, B2GP-PLYP-D3(BJ) 5.4% on 14, CCSD(T) 1.2% on 14.", "On 16 measured thresholds of dissociative ionisation (of halomethanes, three hydrides and three carbonyls), ωB97M-V is off by a mean of 0.25 eV (2.1%), which passes the limit of 3% that was set beforehand, as do its trends. It had no case like this one, so this counts as unchecked.", "Vertical affinities and the other thresholds have no check of their own."], "check_of_the_search": "120 of these molecules, of up to 25 atoms, were drawn at random and calculated again from other starts, with twice the search. Of 63 main-group ones, 59 kept their ionisation energies and adiabatic affinity within 0.05 eV (about 0.5% of an ionisation energy), and in 1 a value changed by over 0.2 eV or only one search found the ion. Of 57 with a transition metal, 54 kept their ionisation energies and adiabatic affinity within 0.05 eV (about 0.5% of an ionisation energy), and in none a value changed by over 0.2 eV or only one search found the ion.", "check_in_a_second_code": "Psi4 1.11 repeated ωB97M-V's single points for 56 small molecules drawn at random, from its own first guess and with no search for the electronic state. Of 99 adiabatic ionisation energies and affinities, 88 agree within 0.02 eV (about 0.2% of an ionisation energy, or 1% of an affinity), and 9 differ by over 0.1 eV. In 8 of those Psi4's total energies are the higher, as they would be if it stopped in a higher state. The median difference is 0.3 meV. ", "ionisation": {"vertical_ionisation_energy": {"eV": {"ωB97M-V": 6.46, "PBE0-D3(BJ)": 6.57, "r²SCAN-D4": 6.62, "B2GP-PLYP-D3(BJ)": 6.47, "CCSD(T)": 6.41}, "agreement": "They agree on its sign, and span 0.21 eV (3% of ωB97M-V's).", "of_which_eV": {"spin–orbit": 0.01}}, "adiabatic_ionisation_energy": {"eV": {"ωB97M-V": 6.39, "PBE0-D3(BJ)": 6.48, "r²SCAN-D4": 6.51, "B2GP-PLYP-D3(BJ)": 6.4, "CCSD(T)": 6.38}, "agreement": "They agree on its sign, and span 0.13 eV (2% of ωB97M-V's).", "of_which_eV": {"zero-point": 0.03, "spin–orbit": 0.01}}, "the_ion's_relaxation_from_the_neutral's_structure_in_ωB97M-V_eV": -0.1, "the_orbital_that_is_emptied_in_ωB97M-V": {"percent_on": {"Lu 6s": 49, "Lu 5d": 19, "H 1s": 12, "beyond the free atoms' filled and partly filled shells": 20}, "rms_radius_Å": 1.9, "without_that_electron_it_is_a": "singlet"}}, "attachment": {"vertical_electron_affinity": {"eV": {"ωB97M-V": 0.83, "PBE0-D3(BJ)": 0.78, "r²SCAN-D4": 0.77, "B2GP-PLYP-D3(BJ)": 0.76, "CCSD(T)": 1.03}, "agreement": "They agree on its sign, and span 0.27 eV (33% of ωB97M-V's).", "of_which_eV": {"spin–orbit": 0.02}}, "adiabatic_electron_affinity": {"eV": {"ωB97M-V": 0.92, "PBE0-D3(BJ)": 0.85, "r²SCAN-D4": 0.81, "B2GP-PLYP-D3(BJ)": 0.84, "CCSD(T)": 1.15}, "agreement": "They agree on its sign, and span 0.34 eV (37% of ωB97M-V's).", "of_which_eV": {"zero-point": 0.04, "spin–orbit": 0.01}}, "anion's_vertical_detachment_energy": {"eV": {"ωB97M-V": 1.0, "PBE0-D3(BJ)": 0.92, "r²SCAN-D4": 0.89, "B2GP-PLYP-D3(BJ)": 0.92, "CCSD(T)": 1.19}, "agreement": "They agree on its sign, and span 0.30 eV (30% of ωB97M-V's).", "of_which_eV": {"spin–orbit": 0.01}}, "the_ion's_relaxation_from_the_neutral's_structure_in_ωB97M-V_eV": -0.07, "the_extra_electron's_orbital_in_the_relaxed_anion_in_ωB97M-V": {"percent_on": {"Lu 6s": 47, "H 1s": 17, "Lu 5d": 11, "beyond the free atoms' filled and partly filled shells": 25}, "rms_radius_Å": 2.5, "without_that_electron_it_is_a": "doublet"}}, "breaking": {"a_threshold_is": "The least energy that an electron has to bring, for two parts at rest in their lowest forms. An ion can appear later than that, since no barrier or rate of breaking is calculated, and attachment happens only at the molecule's resonances, which aren't calculated either. A negative threshold means that the step gives out energy. To break a bond into neutrals or an ion pair, an electron usually has to excite the molecule first, which can take several eV more than the energy given. Only the breaks that are listed were calculated, and another, such as one within a ligand or the loss of H2 or HX, may need less.", "breaks": [{"parts": [{"species": "LuH", "name": "lutetium monohydride", "spins": {"LuH": "singlet", "LuH⁺": "doublet"}, "in_ωB97M-V_eV": {"adiabatic ionisation energy": 6.8}, "notes": ["The lowest form found of LuH⁻ doesn't hold its electron in ωB97M-V."]}, {"species": "H", "name": "hydrogen atom", "spins": {"H": "doublet", "H⁺": "singlet", "H⁻": "singlet"}, "in_ωB97M-V_eV": {"adiabatic ionisation energy": 13.45, "adiabatic electron affinity": 0.76}}], "thresholds": [{"bond dissociation energy at 0 K": "LuH2 → LuH + H", "eV": {"ωB97M-V": 2.22, "PBE0-D3(BJ)": 2.32, "r²SCAN-D4": 2.59, "B2GP-PLYP-D3(BJ)": 2.16, "CCSD(T)": 2.16}, "agreement": "They agree on its sign, and span 0.43 eV (19% of ωB97M-V's).", "of_which_eV": {"zero-point": -0.12, "spin–orbit": 0.02}}, {"dissociative ionisation": "e⁻ + LuH2 → LuH⁺ + H + 2 e⁻", "eV": {"ωB97M-V": 9.01, "PBE0-D3(BJ)": 8.92, "r²SCAN-D4": 9.09, "B2GP-PLYP-D3(BJ)": 8.76, "CCSD(T)": 8.89}, "agreement": "They agree on its sign, and span 0.33 eV (4% of ωB97M-V's).", "of_which_eV": {"zero-point": -0.11, "spin–orbit": 0.03}, "dissociation_energy_of_LuH2⁺_into_these_in_ωB97M-V_eV": 2.62}, {"dissociative ionisation": "e⁻ + LuH2 → LuH + H⁺ + 2 e⁻", "eV": {"ωB97M-V": 15.67, "PBE0-D3(BJ)": 15.96, "r²SCAN-D4": 16.19, "B2GP-PLYP-D3(BJ)": 15.73, "CCSD(T)": 15.76}, "agreement": "They agree on its sign, and span 0.52 eV (3% of ωB97M-V's).", "of_which_eV": {"zero-point": -0.12, "spin–orbit": 0.02}, "dissociation_energy_of_LuH2⁺_into_these_in_ωB97M-V_eV": 9.27}, {"dissociative attachment": "e⁻ + LuH2 → LuH + H⁻", "eV": {"ωB97M-V": 1.45, "PBE0-D3(BJ)": 1.74, "r²SCAN-D4": 1.91, "B2GP-PLYP-D3(BJ)": 1.65, "CCSD(T)": 1.44}, "agreement": "They agree on its sign, and span 0.47 eV (32% of ωB97M-V's).", "of_which_eV": {"zero-point": -0.12, "spin–orbit": 0.02}, "dissociation_energy_of_LuH2⁻_into_these_in_ωB97M-V_eV": 2.37}, {"ion pair": "e⁻ + LuH2 → LuH⁺ + H⁻ + e⁻", "eV": {"ωB97M-V": 8.25, "PBE0-D3(BJ)": 8.34, "r²SCAN-D4": 8.41, "B2GP-PLYP-D3(BJ)": 8.26, "CCSD(T)": 8.17}, "agreement": "They agree on its sign, and span 0.24 eV (3% of ωB97M-V's).", "of_which_eV": {"zero-point": -0.11, "spin–orbit": 0.03}}]}], "notes": ["In ωB97M-V the lowest dissociative ionisation here is e⁻ + LuH2 → LuH⁺ + H + 2 e⁻, at 9.01 eV. It's the lowest in the other methods too."]}, "structures": [{"species": "LuH2", "spin": "doublet", "⟨S²⟩_in_ωB97M-V": 0.75, "in_ωB97X-D3(BJ)": {"parts": [{"part": "Lu", "count": 1, "Hirshfeld_charge_e": 0.52, "Hirshfeld_spin": 0.92}, {"part": "H", "count": 2, "distances_Å": {"Lu–H": 1.93}, "Hirshfeld_charge_e": -0.26, "Hirshfeld_spin": 0.04}], "angles_degrees": {"H–Lu–H": [119]}, "zero_point_energy_eV": 0.218, "harmonic_wavenumbers_cm⁻¹": "463 1492 1556", "atoms_Å": "Lu 0.000 0.000 0.000; H 1.854 0.038 0.533; H -0.658 1.377 -1.181"}}, {"species": "LuH2⁺", "spin": "singlet", "spins_relaxed": ["singlet", "triplet"], "starts_relaxed": {"by the learned potential": 36, "by DFT": 9}, "in_ωB97X-D3(BJ)": {"parts": [{"part": "Lu", "count": 1, "Hirshfeld_charge_e": 1.34}, {"part": "H", "count": 2, "distances_Å": {"Lu–H": 1.849}, "Hirshfeld_charge_e": -0.17}], "angles_degrees": {"H–Lu–H": [108]}, "zero_point_energy_eV": 0.252, "harmonic_wavenumbers_cm⁻¹": "589 1723 1751", "atoms_Å": "Lu 0.000 0.000 0.000; H -1.486 1.031 -0.385; H -0.473 -1.772 -0.238"}}, {"species": "LuH2⁻", "spin": "singlet", "spins_relaxed": ["singlet", "triplet"], "starts_relaxed": {"by the learned potential": 36, "by DFT": 14}, "in_ωB97X-D3(BJ)": {"parts": [{"part": "Lu", "count": 1, "Hirshfeld_charge_e": -0.37}, {"part": "H", "count": 2, "distances_Å": {"Lu–H": 2.007}, "Hirshfeld_charge_e": -0.32}], "angles_degrees": {"H–Lu–H": [102]}, "zero_point_energy_eV": 0.181, "harmonic_wavenumbers_cm⁻¹": "349 1253 1322", "atoms_Å": "Lu 0.000 0.000 0.000; H 1.972 0.204 0.313; H -0.379 1.464 -1.317"}}], "run_times": ["ωB97X-D3(BJ) relaxations of a neutral species, with its vibrations, and its single points in four functionals and with spin–orbit coupling, and its ions at that structure, its Hartree–Fock orbitals and its dipole in small fields, in PySCF, 3 runs (1 to 3 atoms): 6 to 201 s each on 4 vCPUs (AMD EPYC).", "CCSD(T) in a quadruple-zeta basis, in PySCF, 8 runs (1 to 3 atoms): 4 to 104 s each on 4 vCPUs (AMD EPYC).", "search over the ions' shapes, conformers and spins, with the learned potential OrbMol-v2 (3 atoms): 25 s on 4 vCPUs (AMD EPYC).", "ωB97X-D3(BJ) relaxations of a cation, with its vibrations, and its single points in four functionals and with spin–orbit coupling, in PySCF, 3 runs (1 to 3 atoms): 4 to 220 s each on 4 vCPUs (AMD EPYC).", "ωB97X-D3(BJ) relaxations of an anion, with its vibrations, and its single points in four functionals and with spin–orbit coupling, in PySCF, 2 runs (1 to 3 atoms): 4 to 403 s each on 4 vCPUs (AMD EPYC).", "search over shapes, conformers and spins, with the learned potential OrbMol-v2 (2 atoms): 12 s on 4 vCPUs (AMD EPYC).", "ωB97X-D3(BJ) relaxations of an anion, in PySCF (2 atoms): 228 s on 4 vCPUs (AMD EPYC)."]}